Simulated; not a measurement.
{"formula": "Y2Ga2Al", "space_group": "P4/mbm", "property": "Bader charges", "method": {"name": "r²SCAN, with Bader's analysis of the density", "program": "our DFT code", "known_error": "In our tests on over 100 crystals, our DFT code's and VASP's mean charges of an element differed by 0.01 e in the median, and by about 0.3 e at most, in perchlorates, where our DFT code's match a calculation with all the electrons."}, "notes": ["A Bader charge is not an oxidation state: in a salt it's usually smaller, and in an alloy it also counts how the atoms share the space.", "Our own script averages the atoms' charges, and gives any maximum of the density on a bond between two like atoms of a non-metal or metalloid to those atoms.", "Electrons between the atoms, as in an electride, count as an atom's unless the density has a maximum there."], "values": {"mean_charges_e": {"Y": 1.54, "Ga": -1.56, "Al": 0.05}, "mean_basin_volumes_Å3": {"Y": 16.9, "Ga": 26.5, "Al": 21.8}}, "structure": {"cell": {"a": 6.999, "c": 4.435}, "sites": [["Y", "4g", 0.1737, 0.6737, 0], ["Ga", "4h", 0.3714, 0.8714, 0.5], ["Al", "2b", 0, 0, 0.5]], "relaxed_in": "r²SCAN", "starting_structure": "a calculated one from the Alexandria database"}, "ground_state": {"method": "r²SCAN", "program": "our DFT code", "energy_above_hull_meV_per_atom": 2, "magnetic_order": "none"}, "run_times": {"this_property": ["Our DFT code, r²SCAN single point with Bader charges (10 atoms, 400 k-points): 21 s on 4 vCPUs (AMD EPYC)."]}}